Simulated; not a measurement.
{"layers_of": "Br", "formula": "Br", "series": "Only the coverage changes.", "face": "Mo(321)", "about": "Part of a network of reactions for the thermal atomic layer deposition of Mo on itself. The slab was cut from the crystal at rev-vdW-DF2's lattice (a = 3.149 Å), and is 8.2 Å thick, with its lowest 45% of atoms held. It has narrow (110) terraces, between close-packed steps. In rev-vdW-DF2's tests of this slab with Cl, CO and an adatom, a finer k-mesh than the energies' moved an energy of adsorption by up to 0.02 eV (0.9%), a wider cell (where the site was the same) by 0.010 eV (0.5%), and more held layers by 0.007 eV (0.4%), where the percentages are of those energies' mean size.", "method": "Plane-wave PAW DFT in our DFT code. rev-vdW-DF2 made the structures and vibrations, from starts that learned potentials proposed, and r²SCAN+rVV10, optB88-vdW and RPBE are single points on those structures. optB88-vdW is close kin to rev-vdW-DF2, so their agreement shows little. RPBE has no dispersion, so it binds large fragments too weakly, to the slab and to each other. A star marks what is adsorbed. Energies are electronic, with no zero-point energy unless they say so. PET-MAD ran with D3 dispersion. The slab is Mo66, with its lowest 30 atoms held, in a cell of 1.11 nm² by 25 Å, with a dipole correction. Its k-mesh is 2×2 shifted for structures and 3×3 for energies, which are extrapolated from a Gaussian smearing of 0.2 eV. Each energy had a search for lower electronic states. rev-vdW-DF2's also tested for a magnet, and the other methods have spin only where it found one. Each layer is the lowest that was found with every copy whole and touching the slab, and with no atom of the slab over about 1.8 Å from its site. It has to repeat with the cell, so an order that doesn't fit is missed. Copies may not come within bonding distance, of about 1.25 single bonds, except by metal, Si or B atoms, or as bare P. Nothing here tests a layer against breaking up, or against a compound of the film.", "known_errors": ["Against 9 binding energies of H, O and small molecules on Ru, Rh and Ir, derived from measurements, the mean absolute error was 0.33 eV (29% of the mean size) in rev-vdW-DF2, 0.49 (43%) in r²SCAN+rVV10, 0.33 (29%) in optB88-vdW and 0.29 (25%) in RPBE. In rev-vdW-DF2, all of them were too strong. RPBE's error is mostly that of NH₃ and two alkanes, which it binds too weakly or not at all. In rev-vdW-DF2, 7 differences between them of over 0.2 eV (0.61 on average) were 25% off, and 100% had the right sign. So rev-vdW-DF2 missed our pass mark (0.2 eV and 25%, with differences under 50% off and 85% right in sign). Trends between faces are barely tested. No measured case had a halogen, a precursor or a large ligand, or was on Mo or a compound.", "Against the 7 densest layers seen in vacuum on Ru and Rh, the mean absolute error was 0.10 of a layer (17% of the mean size) in rev-vdW-DF2, 0.14 (23%) in r²SCAN+rVV10, 0.10 (17%) in optB88-vdW and 0.08 (14%) in RPBE. Ours end where one more molecule binds by under 30 kT, partly at assumed temperatures, and Cl's and Br's were 56% and 31% too dense in rev-vdW-DF2, though slow sticking may limit the measured ones. Against 2 measured falls of binding with coverage on Ru, the mean absolute error was 0.18 eV (41% of the mean size) in rev-vdW-DF2, 0.15 (34%) in r²SCAN+rVV10, 0.18 (40%) in optB88-vdW and 0.07 (16%) in RPBE. So rev-vdW-DF2 met our pass mark (20% in the layers, and 0.2 eV and 50% in the falls). No measured case was of a large ligand, or on Mo or a compound.", "For 42 random fragments and faces, a search twice as long from another seed differed by 0.010 eV a copy on average over 216 counts (4% of their mean change with coverage), and 0.24 at worst, where no atom of the slab had moved by over 0.8 Å. Where one had, it was 0.037 eV a copy on average over 69 counts (11% of their mean change with coverage), and 0.23 at worst.", "In 54 random cases with no spin in the narrower cells, VASP's r²SCAN+rVV10 gave the changes in a copy's mean energy with coverage within 0.011 eV of this program's on average (2.4% of their mean size), and 0.05 eV at worst."], "search": "At each count the learned potential PET-MAD began 48 to 80 relaxations, of ordered and random arrangements and of changes to the lowest. Another learned potential also ranked the lowest, with short anneals. DFT relaxed up to 4 of each count, and a lower one may exist.", "reaction": "½ Br2(g) → Br*", "how_to_read": "A further copy's energy is the mean for those added since the row before. Structures have z from the clean slab's highest atom. Only the last listed copy vibrates, with everything else still, and it needn't be a typical one.", "clean_face_in_rev-vdW-DF2": {"sides_Å": [[9.96, 0.0], [-1.99, 11.18]], "repeats_of_its_smallest_cell": 6, "work_function_eV": 4.45, "highest_atoms_Å": "Mo 5.02 -0.02 -2.32; Mo 5.02 9.29 -2.31; Mo 3.02 1.84 -2.32; Mo 7.01 7.43 -2.32; Mo -0.96 5.56 -2.31; Mo 1.03 3.70 -2.32; Mo 6.00 2.38 -1.45; Mo 7.99 0.52 -1.45; Mo 4.01 4.24 -1.45; Mo 7.99 9.83 -1.45; Mo 0.03 7.97 -1.45; Mo 2.02 6.10 -1.45; Mo 0.97 10.40 -0.74; Mo 2.96 8.54 -0.74; Mo 0.97 1.08 -0.74; Mo 4.95 6.67 -0.74; Mo 6.94 4.81 -0.74; Mo 8.93 2.95 -0.74; Mo 3.97 10.88 0.00; Mo 5.96 9.02 0.00; Mo 3.96 1.57 0.00; Mo 7.95 7.16 0.00; Mo -0.02 5.30 0.00; Mo 1.97 3.43 0.00"}, "layers": [{"copies": 1, "per_nm²": 0.9, "each_further_copy_eV": {"rev-vdW-DF2": -3.0, "r²SCAN+rVV10": -3.31, "optB88-vdW": -3.02, "RPBE": -2.68, "range": "0.63 eV, 21% of their mean size (0.31 eV without RPBE)", "signs": "agree"}, "in_rev-vdW-DF2": {"copies_by_their_bonds": {"Br to 2 Mo": 1}, "bonds_to_the_slab_Å": {"Br–Mo": "2.60 to 2.61"}, "mean_bader_charge_e": -0.52, "work_function_eV": 4.59, "largest_move_of_a_slab_atom_Å": 0.1, "the_last_copy's_wavenumbers_cm-1": "37 94 172", "structure_Å": "Br 1.14 4.52 2.25"}}, {"copies": 3, "per_nm²": 2.7, "each_further_copy_eV": {"rev-vdW-DF2": -3.08, "r²SCAN+rVV10": -3.4, "optB88-vdW": -3.11, "RPBE": -2.75, "range": "0.65 eV, 21% of their mean size (0.32 eV without RPBE)", "signs": "agree"}, "mean_of_all_copies_eV": {"rev-vdW-DF2": -3.05, "r²SCAN+rVV10": -3.37, "optB88-vdW": -3.08, "RPBE": -2.72}, "in_rev-vdW-DF2": {"copies_by_their_bonds": {"Br to 2 Mo": 3}, "bonds_to_the_slab_Å": {"Br–Mo": "2.59 to 2.61"}, "to_the_nearest_other_copy_Å": "5.45", "mean_bader_charge_e": -0.51, "work_function_eV": 4.77, "largest_move_of_a_slab_atom_Å": 0.13, "the_last_copy's_wavenumbers_cm-1": "38 95 173", "structure_Å": "Br -0.81 6.39 2.24; Br 5.16 10.12 2.24; Br 3.17 2.67 2.24"}}, {"copies": 5, "per_nm²": 4.5, "each_further_copy_eV": {"rev-vdW-DF2": -2.67, "r²SCAN+rVV10": -2.92, "optB88-vdW": -2.66, "RPBE": -2.03, "range": "0.89 eV, 35% of their mean size (0.26 eV without RPBE)", "signs": "agree"}, "mean_of_all_copies_eV": {"rev-vdW-DF2": -2.9, "r²SCAN+rVV10": -3.19, "optB88-vdW": -2.91, "RPBE": -2.45}, "in_rev-vdW-DF2": {"copies_by_their_bonds": {"Br to 2 Mo": 3, "Br to 3 Mo": 2}, "bonds_to_the_slab_Å": {"Br–Mo": "2.58 to 2.86"}, "to_the_nearest_other_copy_Å": "4.01 to 4.12", "mean_bader_charge_e": -0.51, "work_function_eV": 4.67, "largest_move_of_a_slab_atom_Å": 0.14, "the_last_copy_is_bonded": "Br to 3 Mo", "the_last_copy's_wavenumbers_cm-1": "78 98 154", "structure_Å": "Br -0.77 6.41 2.24; Br 5.17 10.13 2.25; Br 3.22 2.71 2.24; Br -0.93 10.51 1.11; Br 7.05 3.07 1.11"}}, {"copies": 6, "per_nm²": 5.4, "each_further_copy_eV": {"rev-vdW-DF2": -2.67, "r²SCAN+rVV10": -2.92, "optB88-vdW": -2.66, "RPBE": -2.03, "range": "0.89 eV, 35% of their mean size (0.26 eV without RPBE)", "signs": "agree"}, "mean_of_all_copies_eV": {"rev-vdW-DF2": -2.86, "r²SCAN+rVV10": -3.14, "optB88-vdW": -2.87, "RPBE": -2.38}, "in_rev-vdW-DF2": {"copies_by_their_bonds": {"Br to 2 Mo": 3, "Br to 3 Mo": 3}, "bonds_to_the_slab_Å": {"Br–Mo": "2.58 to 2.86"}, "to_the_nearest_other_copy_Å": "4.02", "mean_bader_charge_e": -0.5, "work_function_eV": 4.61, "largest_move_of_a_slab_atom_Å": 0.13, "the_last_copy_is_bonded": "Br to 3 Mo", "the_last_copy's_wavenumbers_cm-1": "76 97 154", "structure_Å": "Br -0.78 6.41 2.24; Br 5.19 10.14 2.24; Br 3.20 2.69 2.24; Br -0.92 10.53 1.12; Br 7.04 3.08 1.12; Br 3.06 6.80 1.12"}}, {"copies": 7, "per_nm²": 6.3, "each_further_copy_eV": {"rev-vdW-DF2": -2.17, "r²SCAN+rVV10": -2.43, "optB88-vdW": -2.15, "RPBE": -1.59, "range": "0.84 eV, 40% of their mean size (0.28 eV without RPBE)", "signs": "agree"}, "mean_of_all_copies_eV": {"rev-vdW-DF2": -2.76, "r²SCAN+rVV10": -3.04, "optB88-vdW": -2.77, "RPBE": -2.27}, "in_rev-vdW-DF2": {"copies_by_their_bonds": {"Br to 3 Mo": 4, "Br to 2 Mo": 3}, "bonds_to_the_slab_Å": {"Br–Mo": "2.56 to 2.87"}, "to_the_nearest_other_copy_Å": "3.51 to 4.02", "mean_bader_charge_e": -0.49, "work_function_eV": 4.72, "largest_move_of_a_slab_atom_Å": 0.15, "the_last_copy_is_bonded": "Br to 3 Mo", "the_last_copy's_wavenumbers_cm-1": "92 119 163", "structure_Å": "Br 7.07 3.09 1.12; Br -0.52 6.51 2.19; Br 2.22 9.29 1.62; Br 3.22 2.75 2.26; Br 5.55 10.68 2.09; Br 5.73 6.99 1.86; Br -1.06 10.56 1.07"}}, {"copies": 8, "per_nm²": 7.2, "each_further_copy_eV": {"rev-vdW-DF2": -2.01, "r²SCAN+rVV10": -2.25, "optB88-vdW": -1.97, "RPBE": -1.35, "range": "0.90 eV, 47% of their mean size (0.28 eV without RPBE)", "signs": "agree"}, "mean_of_all_copies_eV": {"rev-vdW-DF2": -2.67, "r²SCAN+rVV10": -2.94, "optB88-vdW": -2.67, "RPBE": -2.15}, "in_rev-vdW-DF2": {"copies_by_their_bonds": {"Br to 3 Mo": 5, "Br to 2 Mo": 3}, "bonds_to_the_slab_Å": {"Br–Mo": "2.57 to 2.84"}, "to_the_nearest_other_copy_Å": "3.45 to 3.73", "mean_bader_charge_e": -0.48, "work_function_eV": 4.8, "largest_move_of_a_slab_atom_Å": 0.14, "the_last_copy_is_bonded": "Br to 2 Mo", "the_last_copy's_wavenumbers_cm-1": "66 110 169", "structure_Å": "Br 3.76 8.88 1.85; Br 7.74 5.19 1.81; Br 8.91 1.21 1.07; Br 2.26 0.07 1.61; Br 4.24 4.98 1.13; Br 5.59 1.42 2.06; Br 1.08 4.32 2.35; Br 7.50 8.73 2.15"}}, {"copies": 9, "per_nm²": 8.1, "each_further_copy_eV": {"rev-vdW-DF2": -2.09, "r²SCAN+rVV10": -2.32, "optB88-vdW": -2.08, "RPBE": -1.39, "range": "0.93 eV, 47% of their mean size (0.24 eV without RPBE)", "signs": "agree"}, "mean_of_all_copies_eV": {"rev-vdW-DF2": -2.61, "r²SCAN+rVV10": -2.87, "optB88-vdW": -2.6, "RPBE": -2.07}, "in_rev-vdW-DF2": {"copies_by_their_bonds": {"Br to 2 Mo": 6, "Br to 3 Mo": 3}, "bonds_to_the_slab_Å": {"Br–Mo": "2.58 to 2.75"}, "to_the_nearest_other_copy_Å": "3.41 to 3.42", "mean_bader_charge_e": -0.47, "work_function_eV": 4.96, "largest_move_of_a_slab_atom_Å": 0.13, "the_last_copy_is_bonded": "Br to 3 Mo", "the_last_copy's_wavenumbers_cm-1": "107 119 171", "structure_Å": "Br -0.27 7.06 2.03; Br 3.71 3.34 2.03; Br 5.71 10.78 2.02; Br 2.31 11.10 2.19; Br 6.30 7.38 2.19; Br 10.28 3.65 2.19; Br 6.98 3.05 1.03; Br 8.97 10.50 1.03; Br 3.00 6.77 1.03"}}, {"copies": 10, "per_nm²": 9.0, "each_further_copy_eV": {"rev-vdW-DF2": -0.85, "r²SCAN+rVV10": -1.0, "optB88-vdW": -0.75, "RPBE": -0.04, "range": "0.96 eV, 145% of their mean size (0.25 eV without RPBE)", "signs": "agree"}, "mean_of_all_copies_eV": {"rev-vdW-DF2": -2.43, "r²SCAN+rVV10": -2.69, "optB88-vdW": -2.42, "RPBE": -1.86}, "in_rev-vdW-DF2": {"copies_by_their_bonds": {"Br to 3 Mo": 6, "Br to 2 Mo": 4}, "bonds_to_the_slab_Å": {"Br–Mo": "2.52 to 2.99"}, "to_the_nearest_other_copy_Å": "3.06 to 3.48", "mean_bader_charge_e": -0.45, "work_function_eV": 4.85, "largest_move_of_a_slab_atom_Å": 0.26, "the_last_copy_is_bonded": "Br to 2 Mo", "the_last_copy's_wavenumbers_cm-1": "78 142 165", "structure_Å": "Br 5.18 4.81 1.00; Br 2.90 6.95 1.12; Br 10.12 -0.56 1.17; Br 1.60 10.52 1.75; Br 6.23 1.95 1.27; Br -0.15 6.92 2.08; Br 2.95 2.72 2.44; Br 6.64 7.46 2.28; Br -0.39 3.32 1.80; Br 4.91 10.11 2.43"}}, {"copies": 12, "per_nm²": 10.8, "each_further_copy_eV": {"rev-vdW-DF2": -0.92, "r²SCAN+rVV10": -1.07, "optB88-vdW": -0.83, "RPBE": -0.05, "range": "1.02 eV, 142% of their mean size (0.24 eV without RPBE)", "signs": "agree"}, "mean_of_all_copies_eV": {"rev-vdW-DF2": -2.18, "r²SCAN+rVV10": -2.42, "optB88-vdW": -2.15, "RPBE": -1.56}, "in_rev-vdW-DF2": {"copies_by_their_bonds": {"Br to 3 Mo": 8, "Br to 2 Mo": 4}, "bonds_to_the_slab_Å": {"Br–Mo": "2.52 to 2.89"}, "to_the_nearest_other_copy_Å": "3.04 to 3.21", "mean_bader_charge_e": -0.43, "work_function_eV": 4.79, "largest_move_of_a_slab_atom_Å": 0.25, "the_last_copy_is_bonded": "Br to 2 Mo", "the_last_copy's_wavenumbers_cm-1": "85 149 164", "structure_Å": "Br 4.87 4.84 0.97; Br -1.11 10.43 0.97; Br 3.75 7.70 1.56; Br 9.72 2.11 1.56; Br 2.09 10.56 1.85; Br 8.07 4.97 1.85; Br 6.23 2.13 1.17; Br 0.25 7.71 1.17; Br 3.06 2.36 2.44; Br 7.05 7.95 2.44; Br 1.54 5.07 2.25; Br 5.52 10.66 2.25"}}, {"copies": 14, "per_nm²": 12.6, "each_further_copy_eV": {"rev-vdW-DF2": 1.83, "r²SCAN+rVV10": 1.95, "optB88-vdW": 1.83, "RPBE": 2.47, "range": "0.64 eV, 32% of their mean size (0.12 eV without RPBE)", "signs": "agree"}, "mean_of_all_copies_eV": {"rev-vdW-DF2": -1.61, "r²SCAN+rVV10": -1.79, "optB88-vdW": -1.58, "RPBE": -0.99}, "in_rev-vdW-DF2": {"copies_by_their_bonds": {"Br to 3 Mo": 6, "Br to 2 Mo": 4, "Br to 5 Mo": 2, "Br to 1 Mo": 2}, "bonds_to_the_slab_Å": {"Br–Mo": "2.45 to 3.04"}, "to_the_nearest_other_copy_Å": "2.91 to 3.21", "mean_bader_charge_e": -0.41, "work_function_eV": 5.53, "largest_move_of_a_slab_atom_Å": 0.77, "the_last_copy_is_bonded": "Br to 2 Mo", "the_last_copy's_wavenumbers_cm-1": "93 119 156", "structure_Å": "Br 0.01 3.68 1.80; Br 3.99 9.27 1.80; Br 1.14 9.86 1.82; Br 7.11 4.27 1.83; Br 2.29 6.60 1.03; Br 8.26 1.01 1.03; Br -1.37 9.05 0.59; Br 4.61 3.47 0.59; Br 2.87 4.15 3.02; Br 6.85 9.73 3.02; Br 1.59 1.21 1.98; Br 5.58 6.80 1.98; Br 5.31 1.17 2.59; Br -0.66 6.76 2.59"}}], "denser_layers": "The search stopped once further copies bound over 3.5 eV more weakly than a lone one on PET-MAD. Beyond 12 in the cell further copies bind over 3.5 eV more weakly than a lone one in rev-vdW-DF2, so those rows are forced packings. A real layer may saturate well before that.", "whether_the_methods_agree_on_further_copies": {"margin_eV": 0.05, "on_each_member's_sign": {"agree": 9, "disagree": 0, "too_close_to_tell": 1}, "on_each_pair's_order": {"agree": 42, "disagree": 0, "too_close_to_tell": 3}}, "run_times": ["a search for a fragment's layers with the learned potential PET-MAD (80 atoms): 1,200 s on 16 vCPUs (AMD EPYC).", "anneals by molecular dynamics, and relaxations with a learned potential, and not DFT, 10 runs (67 to 80 atoms): 75 to 121 s each on one shared H100.", "relaxations with a learned potential, and not DFT, 10 runs (67 to 80 atoms): 1 to 2 s each on one shared H100.", "rev-vdW-DF2 relaxation of a slab in our DFT code, 39 runs (66 to 80 atoms): 29 to 183 s each on 16 vCPUs (AMD EPYC, Intel Xeon).", "rev-vdW-DF2 single point on a slab in our DFT code, with a search for lower electronic states, 12 runs (66 to 80 atoms): 16 to 551 s each on 16 vCPUs (AMD EPYC).", "r²SCAN+rVV10 single point on a slab in our DFT code, with a search for lower electronic states, 11 runs (66 to 80 atoms): 117 to 234 s each on 16 vCPUs (AMD EPYC).", "optB88-vdW single point on a slab in our DFT code, with a search for lower electronic states, 11 runs (66 to 80 atoms): 36 to 80 s each on 16 vCPUs (AMD EPYC).", "RPBE single point on a slab in our DFT code, with a search for lower electronic states, 11 runs (66 to 80 atoms): 34 to 97 s each on 16 vCPUs (AMD EPYC, Intel Xeon).", "rev-vdW-DF2 force constants of an adsorbate by finite differences in our DFT code, 10 runs (67 to 80 atoms): 85 to 129 s each on 16 vCPUs (AMD EPYC)."]}